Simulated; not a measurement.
{"formula": "LiBaCeCl6", "space_group": "P-31c", "property": "refractive index and optical absorption", "method": {"name": "r²SCAN+U by independent particles, moved to HSE06's gap, without excitons, local fields, phonons or spin–orbit coupling", "program": "dft", "known_error": "We have no test on magnets, and in our tests on 54 other crystals with direct gaps over 1.2 eV, it missed the refractive index measured below the gap by 3% on average."}, "notes": ["Spin–orbit coupling, which is left out, splits a partly filled f shell, and may change the gap and this spectrum markedly.", "The onsets share the error of HSE06's gap. We have no test on such magnets, and in our tests on 44 magnetic insulators of 3d metals HSE06 missed the measured gap by 0.7 eV on average.", "The remaining notes are on the crystal's structure and ground state.", "In our tests on UO₂, CeO₂ and CeF₃, the gap in r²SCAN+U was about 1 to 3 eV too narrow (against the measured gaps in Chen and Kaltsoyannis, J. Phys. Chem. C 126, 11426, 2022; Lukens et al., Chemical Science, 2023; and Itoh et al., Journal of Luminescence, 2009).", "r²SCAN+U can choose the wrong magnetic order, or give one to a crystal that really has none."], "caution": "Some of these results are doubtful; see the notes after them.", "values": {"refractive_index_at_long_wavelengths": 1.6, "electronic_permittivity": 2.57, "refractive_index_at_589_nm": 1.62, "refractive_index_at_589_nm_by_polarisation": {"across c": 1.62, "along c": 1.61}, "birefringence_at_long_wavelengths": 0.011, "birefringence_at_589_nm": 0.012, "abbe_number": 60, "onset_of_direct_absorption_at_1_per_μm_eV": 6.22, "onset_above_band_gap_eV": 1.39, "onset_of_direct_absorption_at_10_per_μm_eV": 7.89, "direct_absorption_at_589_nm_per_μm": 0, "efficiency_of_an_ideal_solar_cell_0.5_μm_thick_by_direct_absorption_percent": 0.0}, "structure": {"cell": {"a": 6.917, "c": 13.363}, "sites": [["Li", "2c", "1/3", "2/3", 0.25], ["Ba", "2b", 0, 0, 0], ["Ce", "2d", "2/3", "1/3", 0.25], ["Cl", "12i", 0.0173, 0.3694, 0.1361]], "relaxed_in": "r²SCAN+U (U = 1 eV on Ce)", "starting_structure": "a calculated one from the Alexandria database"}, "ground_state": {"method": "r²SCAN+U", "program": "dft", "energy_above_hull_meV_per_atom": 63, "magnetic_order": "ferromagnetic", "kind_of_order_is_decided_in_this_method": false}, "notes_on_the_results": {"notes": ["Every transition is moved up by 2.67 eV, which makes the least direct gap 4.83 eV, as in HSE06. That is also its band gap.", "The transition across r²SCAN+U's least direct gap, at M, is forbidden or nearly so: its Kane energy 2|p|²/m is under 0.01 eV. No transition at that point up to 3.0 eV higher has a mean Kane energy of 1 eV.", "Direct absorption that is under 1 per μm, but can still matter in a thick piece, begins at the least direct gap of 4.83 eV.", "Some polarisation reaches 1 per μm at 6.21 eV, and at 6.41 eV all of them do, a spread of 0.20 eV. By axis, it is first reached at 6.21 eV across c and 6.41 eV along c. In between, the strongest absorption falls back to 1.8 per μm, at 6.39 eV.", "Up to 12 eV, the mean ε₂, smoothed by 0.1 eV, has 5 peaks, of which the lowest in energy and the most prominent are 0.20 at 6.5 eV, 3.2 at 9.1 eV, 3.6 at 10.1 eV and 4.1 at 11.3 eV.", "The shift exceeds the gap that it corrects, so the strength of the absorption near the edge is uncertain. Where that absorption is strong, the index is uncertain too, even at long wavelengths. In a magnet one shift for all transitions is crude, and those within an ion's own shell, which colour many such crystals, are missing. r²SCAN+U misplaces the f levels of Ce, so the transitions from or to them are unreliable.", "The remaining notes are on the crystal's structure and ground state.", "The magnetic order is undecided, since the lowest states are too close to rank with confidence."]}, "run_times": {"this_property": ["HSE06 single point with band energies (18 atoms, 18 k-points, bands at 2 k-points, spin-polarised): 3.4 min on 16 vCPUs (Intel Xeon).", "r²SCAN+U single point with independent-particle optics, 2 runs (18 atoms, 75 k-points, spin-polarised): 59 s (1 k-point for the optics, 69 empty bands) and 8.0 min (131 empty bands, k·p interpolation between the k-points) on 16 vCPUs (Intel Xeon).", "Together these used 3.3 vCPU-hours."]}}